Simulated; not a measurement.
{"formula": "CaO2", "space_group": "C2/c", "property": "point defect", "of": {"defect": "interstitial H"}, "method": {"name": "HSE06 supercell at one k-point, with the atoms held where r²SCAN left them after a search in PBEsol, and corrected for its size", "program": "VASP 6.6.1, with our DFT code for the band gap and the permittivities, and pydefect 0.10.1 for the correction", "known_error": "Hydrogen's levels were 0.09 eV from measured ones on average in eight semiconductors, though in wide gaps it came out deep where a shallow state is also seen; it binds localised holes less deeply than our study in r²SCAN, by up to 2 eV in the widest gaps."}, "notes": ["Charges from +1 to −1 were calculated, in a supercell of 72 atoms whose images lie 10.6 Å apart. There, at one mean-value k-point, away from Γ, VASP relaxed nine defect structures with PBEsol, and then, with r²SCAN, the best at each charge that the defect held. A relaxation stops, often at its first step in the second functional, once it is predicted to gain under 4 meV more in the first or 8 meV in the second, and that gain is counted. One that runs out of steps may have up to 50 meV left. The size correction (after Kumagai and Oba) uses a static permittivity of 7.7 to 9.2 by axis.", "Only the nearest neighbours are listed, so longer bonds may be left out.", "The remaining notes are on the crystal's structure and ground state.", "The gap in r²SCAN is typically 20 to 30% too narrow, by our tests."], "caution": "Some of these results are doubtful; see the notes after them.", "values": {"host_band_gap_eV": 5.17, "stable_charges": [1, 0, -1], "further_charges_may_be_stable": true, "transition_levels": [{"charges": "+1/0", "above_valence_band_eV": 0.7, "below_conduction_band_eV": 4.47}, {"charges": "0/-1", "above_valence_band_eV": 1.0, "below_conduction_band_eV": 4.17}]}, "structure": {"cell": {"a": 6.768, "b": 3.636, "c": 6.995, "beta": 118.15}, "sites": [["Ca", "4e", 0, 0.1422, 0.25], ["O", "8f", 0.2434, 0.1434, 0.0879]], "relaxed_in": "r²SCAN", "starting_structure": "a calculated one from the Open Quantum Materials Database"}, "ground_state": {"method": "r²SCAN", "program": "our DFT code", "energy_above_hull_meV_per_atom": 0, "magnetic_order": "none"}, "notes_on_the_results": {"notes": ["VASP then ran HSE06 on four of the defect's structures and on the perfect cell, with the atoms held. Those are the states that were stable in r²SCAN or might become so, and the hybrid hasn't tested any other charge. The valence-band top is the perfect cell's highest level, moved by r²SCAN's step from its k-point to the true top, and the gap of 5.2 eV is HSE06's by our DFT code.", "As the Fermi level rises through the gap, the defect's charge goes from +1 to 0, then −1. (+1/0) lies 0.70 eV above the valence-band top and 4.47 eV below the conduction-band bottom. (0/−1) lies 1.00 eV above the valence-band top and 4.17 eV below the conduction-band bottom.", "Counting from the valence-band top, the study from r²SCAN's energies, in the same gap, has (0/−1) at 1.59 eV. That study's energy at a charge of 0 isn't plain r²SCAN's, whose self-interaction tends to spread a carrier. The trapped hole's energy is taken from its orbital, as calculated in the same structure without that carrier.", "At a charge of +1, it has 1 O at 0.98 Å. At a charge of 0, with one unpaired electron and 67% of the atoms' spin on two O, it has 2 O at 1.15 Å. At a charge of −1, it has 2 O at 1.14 to 1.19 Å.", "At a charge of −1, HSE06 leaves a force of 0.8 eV/Å, net of any in the perfect cell, on an atom, so that state might gain up to some tenths of an eV by relaxing. With self-interaction taken out, the study in r²SCAN traps a hole 1.59 eV from the valence-band top, at a charge of 0. Methods can differ by half an eV or more on such a carrier, even on one structure.", "No starting structure put a second hole into the first one's distortion, so a state with two may lie lower than any here, which would deepen its level or add one.", "In the study in r²SCAN, the last hole at a charge of +1 is bound hardly more deeply, if at all, than one that traps itself in the perfect crystal, which gains 0.79 eV with its self-interaction avoided. So it may belong or pass to the host, and that charge may not be stable. HSE06 often makes so wide a gap too narrow, by a few tenths of an eV or, in the widest, by over 2 eV, so levels may lie further from one edge or both than is given, and one just inside the true gap may be missed.", "Another form of this crystal is 4 meV per atom lower, so this one may be unstable to a distortion that this supercell can't hold."]}, "run_times": {"this_property": ["Our DFT code, r²SCAN single point (6 atoms, 128 k-points): 6 s on 4 vCPUs (AMD EPYC).", "Our DFT code, HSE06 single point with band energies (6 atoms, 64 k-points, bands at 2 k-points): 16 s on 16 vCPUs (AMD EPYC).", "Our DFT code, r²SCAN single point with band energies (6 atoms, 256 k-points, bands at 4 k-points): 6 s on 4 vCPUs (AMD EPYC).", "Our DFT code, r²SCAN DFPT Γ-point phonons, permittivity and Born charges with their ground state (6 atoms, 128 k-points, further k-points of its own for the field's response): 12 s on 16 vCPUs (AMD EPYC).", "pydefect, finite-size charge corrections, 20 runs: 2 to 4 s each on 4 vCPUs (AMD EPYC), summing to 49 s.", "Its runs, timed or not, include those on the perfect crystal, and the semilocal search for the defect's structures."]}}